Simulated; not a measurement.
{"formula": "Ti4NiAu", "space_group": "P4/mmm", "property": "relaxed structure and formation energy", "method": {"name": "r²SCAN", "program": "our DFT code", "known_error": "On magnetic metals in our tests, it missed measured formation enthalpies by 0.08 eV per atom and volumes by 2% on average. Its competing phases and elements may have used any of our builds. Put on one zero, their energies agreed within 0.13 meV per atom in nine of ten, but about one magnetic run in fifty ended in another state."}, "notes": ["A learned potential took the relaxation's first steps, and DFT finished it. No distortion of lower symmetry was looked for, except any that an order of spins or orbitals brings, so the crystal may be unstable against one.", "The values with spin–orbit coupling rest on a further run, with no atom moved and the spins started along c. All the others leave it out. In our tests on six compounds, our DFT code and VASP differed by 0.01 eV per atom on average in the coupling's effect on the formation energy.", "The hull is built from a list of measured and predicted phases of these elements, in the same method. Most of those were relaxed by a learned potential and then loosely by DFT, which in a few left the potential's cell as it was.", "In our tests the cohesive energies of 22 transition metals missed by 0.4 eV per atom on average, and a compound carries its elements' errors in proportion.", "The states at the Fermi level are averaged over about 0.1 eV.", "A label such as Ti1 counts that element's sites, in the structure's order.", "The formation energy is relative to ω-Ti (lower in r²SCAN than its usual form), ferromagnetic fcc Ni and fcc Au.", "Our list of phases has no other structure of this formula, so none was compared."], "caution": "Some of these results are doubtful; see the notes after them.", "structure": {"cell": {"a": 2.99, "c": 10.559}, "sites": [["Ti", "2g", 0, 0, 0.3187], ["Ti", "2h", 0.5, 0.5, 0.1447], ["Ni", "1a", 0, 0, 0], ["Au", "1d", 0.5, 0.5, 0.5]], "relaxed_in": "r²SCAN", "before_relaxation": {"source": "a calculated one from the Open Quantum Materials Database", "space_group": "P4/mmm", "cell": {"a": 3.015, "c": 10.436}, "sites": [["Ti", "2g", 0, 0, 0.3168], ["Ti", "2h", 0.5, 0.5, 0.1457], ["Ni", "1a", 0, 0, 0], ["Au", "1d", 0.5, 0.5, 0.5]]}}, "values": {"formation_energy_eV_per_atom": -0.328, "energy_above_hull_meV_per_atom": 64, "cohesive_energy_eV_per_atom": 4.8, "band_gap_eV": 0.0, "states_at_fermi_level_per_eV_per_atom": 0.63, "unenhanced_sommerfeld_coefficient_mJ_per_K2_per_mol_of_atoms": 1.48, "density_g_per_cm3": 7.87, "volume_Å3_per_atom": 15.73, "magnetic_order": "antiferromagnetic", "kind_of_order_is_decided_in_this_method": false, "net_moment_μB_per_formula_unit": 0.0, "formation_energy_with_spin_orbit_eV_per_atom": -0.339, "band_gap_with_spin_orbit_eV": 0.0, "states_at_fermi_level_with_spin_orbit_per_eV_per_atom": 0.62, "dimensions_of_bonding": 3, "is_polar": false, "nearest_neighbours_Å": {"Ti–Ni": 2.61, "Ti–Ti": 2.8, "Ti–Au": 2.85}, "neighbours": {"Ti1": "8 Ti (4 at 2.80 and 4 at 2.99 Å) and 4 Au at 2.85 Å", "Ti2": "4 Ni at 2.61 Å and 9 Ti (4 at 2.80, 4 at 2.99 and 1 at 3.06 Å)", "Ni": "8 Ti at 2.61 Å and 4 Ni at 2.99 Å", "Au": "8 Ti at 2.85 Å and 4 Au at 2.99 Å [cuboctahedron]"}, "lowest_mixture_of_other_formulas": [{"formula": "Ti3Au", "space_group": "Pm-3n", "share_of_atoms": 0.667, "formation_energy_eV_per_atom": -0.387, "structure_is_from": "the Materials Project"}, {"formula": "TiNi", "space_group": "Cmcm", "share_of_atoms": 0.333, "formation_energy_eV_per_atom": -0.4, "structure_is_from": "the Materials Project"}], "energy_above_that_mixture_meV_per_atom": 64}, "notes_on_the_results": {"notes": ["The magnetic order is undecided, since the lowest states are too close to rank with confidence. Only some starts reach its moments, and DFT often gives such a metal moments that the real one lacks, so this one's may not be real."]}, "run_times": {"relaxation_and_ground_state": ["The learned potential PET-OMat, first guess at the structure, which DFT may not use (6 atoms): 7 s on 4 vCPUs (Intel Xeon).", "Our DFT code, r²SCAN single point, 14 runs: from 7 s (6 atoms, 324 k-points, light settings) to 38 s (12 atoms, 216 k-points, spin-polarised, light settings) on 4 vCPUs (AMD EPYC), summing to 3.6 min.", "Our DFT code, r²SCAN single point (12 atoms, 486 k-points, spin-polarised): 17 s on 16 vCPUs (AMD EPYC).", "Our DFT code, r²SCAN relaxation (6 atoms, 392 k-points, 5 steps): 13 s on 4 vCPUs (AMD EPYC).", "Our DFT code, r²SCAN relaxation, 2 runs: 10 s (6 atoms, 972 k-points, 4 steps) and 32 s (12 atoms, 486 k-points, spin-polarised, 6 steps) on 16 vCPUs (AMD EPYC).", "Our DFT code, r²SCAN single point with band energies (12 atoms, 486 k-points, bands at 126 k-points, spin-polarised): 23 s on 16 vCPUs (AMD EPYC).", "Our DFT code, r²SCAN single point with density of states (12 atoms, 147 k-points, 1,176-point k-mesh for the density of states, spin-polarised): 16 s on 16 vCPUs (AMD EPYC).", "Our DFT code, r²SCAN+SOC single point with density of states (12 atoms, 147 k-points, 1,176-point k-mesh for the density of states): 46 s on 16 vCPUs (AMD EPYC).", "Together these used 54 vCPU-minutes."]}}